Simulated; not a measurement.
{"formula": "K3Y(BO3)2", "space_group": "Pnnm", "property": "lattice thermal conductivity", "of": {"temperature_K": 600}, "method": {"name": "the phonons' Boltzmann equation with three-phonon, four-phonon and isotope scattering, and wave-like tunnelling between branches, on forces from r²SCAN", "program": "The DFT code, phono3py 4.13 and FourPhonon 1.3, with our own scripts for the force constants", "known_error": "In our tests near 300 K, some in PBEsol, crystals that were too anharmonic for this method or had imaginary modes came out at 0.3 to 4 times the measured value."}, "notes": ["The crystal is taken as perfectly ordered, and any mixing of its elements on one kind of site, as in a solid solution, would usually lower the conductivity, and greatly if their masses differ widely.", "An element's sites are numbered in the order in which the structure lists them.", "Wavevectors q are in the reciprocal axes of the conventional cell.", "The remaining notes are on the crystal's structure and ground state.", "The gap in r²SCAN is typically 20 to 30% too narrow, by our tests."], "caution": "Some of these results are doubtful; see the notes after them.", "structure": {"cell": {"a": 6.8, "b": 9.366, "c": 5.533}, "sites": [["K", "2a", 0, 0, 0], ["K", "4g", 0.2286, 0.3322, 0], ["Y", "2d", 0, 0.5, 0.5], ["B", "4g", 0.2366, 0.666, 0], ["O", "4g", 0.3071, 0.8046, 0], ["O", "8h", 0.2002, 0.5968, 0.2164]], "relaxed_in": "r²SCAN", "starting_structure": "a calculated one from the Materials Project"}, "values": {"conductivity_W_per_m_K": null}, "ground_state": {"method": "r²SCAN", "program": "dft", "energy_above_hull_meV_per_atom": 0, "magnetic_order": "none"}, "notes_on_the_results": {"notes": ["The conductivity isn't settled, since the calculation gives its phonons a mean width of 16.6% of their frequencies, counting none as over 100%, which is too wide for the method, whose limit is 8%. That width may be the method's error, since the crystal has stiff bonds, with phonons up to 1336 cm⁻¹, and where such bonds swing, as in a molecular ion, this method can overstate four-phonon scattering. Without four-phonon scattering, whose calculated rates are unsure once they are so high, the mean width would be 6.8%. The fitted force constants give no imaginary phonon.", "The solution itself came to 0.81 W/(m K), as a mean over directions. That and the figures below may be far off, and count as no values. In our tests, crystals that were too anharmonic mostly came out at 0.4 to 0.9 times their measured conductivities, but CuI at 4 times. The force constants were fitted to the forces in 58 randomly displaced supercells, with Born charges found by perturbation theory with r²SCAN.", "By direction, the solution came to 0.60 W/(m K) along a, 0.89 along b and 0.94 along c.", "The heat capacity is 2.49 MJ/(m³ K). In displacements as large as classical thermal motion's, the cubic forces are 21% of the harmonic ones. The strongest bonds set that figure, which says little of a loosely held atom. Over all the modes, most of which carry little heat, the phonons' widths are on average 16.6% of their frequencies, and would be 6.8% without four-phonon scattering. Four-phonon collisions make 48% of the scattering of those that carry the heat.", "Half of the heat is carried by phonons below 101 cm⁻¹, and nine tenths below 330, in a spectrum that reaches 1336 and whose widest gap runs from 973 to 1193. Half is carried by free paths of over 0.48 nm, in modes that hold 4.8% of the heat capacity. Half is carried by phonons that are faster than 2.0 km/s, and half by those that live longer than 0.28 ps. These medians follow whichever modes still carry the heat, so more scattering can raise them.", "By frequency, in steps of 100 cm⁻¹ from zero, the shares of the heat are 50, 25, 14, 5, 0, 1 and 2%, with 3% above 700. By branch, counted from the lowest at each wavevector, the first 6 carry 10, 8, 7, 6, 4 and 3%, and the other 66 together 63%.", "These are the 8 modes with the largest shares of the heat on this mesh of 245 wavevectors, each with its number of equivalent wavevectors, its frequency, speed and lifetime, and their joint share: branch 2 at q = (0, 1/5, 0), ×2, 32 cm⁻¹, 4.3 km/s, 2.9 ps, 3.7%; branch 3 at q = (1/7, 1/5, 1/7), ×8, 48 cm⁻¹, 3.3 km/s, 0.90 ps, 2.3%; branch 8 at q = (0, 1/5, 1/7), ×4, 85 cm⁻¹, 6.1 km/s, 0.37 ps, 1.8%; branch 4 at q = (1/7, 2/5, 0), ×4, 60 cm⁻¹, 3.6 km/s, 1.2 ps, 1.4%; branch 3 at q = (0, 1/5, 1/7), ×4, 48 cm⁻¹, 3.6 km/s, 0.80 ps, 1.4%; branch 1 at q = (1/7, 1/5, 1/7), ×8, 32 cm⁻¹, 3.1 km/s, 0.62 ps, 1.4%; branch 6 at q = (0, 0, 1/7), ×2, 69 cm⁻¹, 4.3 km/s, 0.82 ps, 1.4%; branch 2 at q = (1/7, 1/5, 0), ×4, 32 cm⁻¹, 4.2 km/s, 0.65 ps, 1.3%. The modes nearest Γ also stand for the longer waves that the mesh misses, so their shares, and those of the lowest frequencies, depend on the mesh. The four-phonon rates are sampled at random, so the lifetime and share of a mode that is scattered mostly that way can be far off.", "It would be 41% higher without four-phonon scattering, the same with one isotope of each element, and the same by relaxation times, which treat every collision as resisting the flow. Tunnelling between modes gives 70% of it, or 0.57 W/(m K), which is left out of the shares of the heat above. Our own correction for the longest sound waves, which phono3py's mesh samples poorly, gives 2% of the conductivity. In grains of 100 nm, whose walls scatter every phonon, it is 0.81 W/(m K), or 100% as much. That includes 0.57 W/(m K) of tunnelling, which was calculated again with the walls' scattering added to the modes' widths. Of the heat in those grains, tunnelling aside, half is carried below 103 cm⁻¹ and nine tenths below 330, and the lowest three branches carry 25%. With tunnelling, the conductivity within such a grain is 0.60 W/(m K) along a, 0.88 along b and 0.94 along c. Tunnelling isn't calculated again for the mean values without four-phonon scattering and with one isotope of each element, but is held at 0.57 W/(m K).", "By the fitted force constants, the lowest optical mode at Γ is 32 cm⁻¹, moving the atoms mostly along a, with 83% of its kinetic energy on K (68% on K2 and 15% on K1); and the lowest mode of the waves that double the cell, at q = (0, 1/2, 0), is 26 cm⁻¹, moving the atoms mostly along a, with 41% of its kinetic energy on K (30% on K2 and 11% on K1), 33% on O (19% on O2 and 15% on O1) and 24% on Y. Under 40 cm⁻¹ the fit can be off by tens of cm⁻¹, and can hide a weak instability. A mode can be low because its atoms are heavy, so these shares needn't show which atom is held most loosely.", "At 600 K its phonons are strongly damped. Heat then also shifts their frequencies, which is left out, and can change the value by a third or more. The widths and the four-phonon share may be too high, and the conductivity too low, since the crystal has stiff bonds, with phonons up to 1336 cm⁻¹, and where such bonds swing, as in a molecular ion, this method can overstate four-phonon scattering.", "A separate calculation of its harmonic spectrum, by frozen waves, found no imaginary mode at its own wavevectors."]}, "run_times": {"this_property": ["Drawing of randomly displaced supercells: 3 s on 4 vCPUs (AMD EPYC).", "r²SCAN single point, 62 runs: from 7 s (72 atoms, 4 k-points) to 28 s (120 atoms, 6 k-points) on 16 vCPUs (AMD EPYC), summing to 13 min.", "r²SCAN DFPT permittivity and Born charges with their ground state (24 atoms, 36 k-points, further k-points of its own for the field's response): 21 s on 16 vCPUs (AMD EPYC).", "phono3py and FourPhonon, phonon Boltzmann transport with three-phonon scattering and randomly sampled four-phonon processes, after a fit of force constants to given forces (24 atoms, 245 three-phonon q-points): 4.8 min on 16 vCPUs (Intel Xeon).", "Together these used 4.9 vCPU-hours."]}}